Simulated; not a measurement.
{"formula": "La2AlCrO6", "space_group": "C2/m", "property": "electric field gradients and quadrupole couplings", "method": {"name": "r²SCAN+U (U = 1 eV on Cr)", "program": "dft", "known_error": "In our tests on 74 crystals, none a known magnet or with a U, 83 quadrupole couplings lay typically 10% from the measured ones, but small ones can be far off, and in four salts with nearly degenerate d orbitals Fe's Mössbauer splittings were mostly 1.6 to 3 times too large."}, "notes": ["The gradients are for atoms at rest. Vzz is the tensor's principal value of largest size. A coupling is the size of eQVzz/h, for the isotope's tabulated quadrupole moment Q (Stone, IAEA, INDC(NDS)-0833, 2021). A site's number counts its element's sites in the structure's order.", "The gradients are those of the magnetic state, whose order, uneven filling of the orbitals or slight distortion can give a site a gradient or an asymmetry that the structure's symmetry forbids. Where it makes a site's atoms differ, the largest is given. An NQR line leaves out the hyperfine field of that order, which would split it.", "The remaining notes are on the crystal's structure and ground state.", "In our tests on oxides, the gap in r²SCAN with a U missed measured ones by 0.5 eV on average, and was about as often too wide as too narrow.", "r²SCAN+U can choose the wrong magnetic order, or give one to a crystal that really has none."], "caution": "The crystal's structure or ground state is in some doubt; see the notes after the results.", "values": {"sites": {"La": {"Vzz_1e21_V_per_m2": -6.81, "asymmetry": 0.7, "isotope": "139La", "quadrupole_coupling_size_MHz": 33.9, "highest_NQR_line_MHz": 6.89}, "Al": {"Vzz_1e21_V_per_m2": 0.09, "asymmetry": 0.8, "Vzz_axis": "along b", "isotope": "27Al", "quadrupole_coupling_size_MHz": 0.317, "highest_NQR_line_MHz": 0.087}, "Cr": {"Vzz_1e21_V_per_m2": -0.23, "asymmetry": 0.4, "isotope": "53Cr", "quadrupole_coupling_size_MHz": 0.839, "highest_NQR_line_MHz": 0.431}, "O1": {"Vzz_1e21_V_per_m2": 3.54, "asymmetry": 0.35, "isotope": "17O", "quadrupole_coupling_size_MHz": 2.19, "highest_NQR_line_MHz": 0.642}, "O2": {"Vzz_1e21_V_per_m2": 3.44, "asymmetry": 0.07, "isotope": "17O", "quadrupole_coupling_size_MHz": 2.13, "highest_NQR_line_MHz": 0.639}}}, "structure": {"cell": {"a": 9.405, "b": 5.421, "c": 5.466, "beta": 125.47}, "sites": [["La", "4i", 0.2501, 0, 0.7532], ["Al", "2a", 0, 0, 0], ["Cr", "2d", 0, 0.5, 0.5], ["O", "4i", 0.2449, 0, 0.304], ["O", "8j", 0.0312, 0.2455, 0.7866]], "relaxed_in": "r²SCAN+U (U = 1 eV on Cr)", "starting_structure": "a calculated one from the Alexandria database"}, "ground_state": {"method": "r²SCAN+U", "program": "dft", "energy_above_hull_meV_per_atom": 5, "magnetic_order": "antiferromagnetic"}, "notes_on_the_results": {"notes": ["By Löwdin's projections, Al's p orbital along the axis of Vzz holds 0.47 electrons, and the two across it 0.46 each on average. These counts move charge from anions to cations, so they compare only between sites with like neighbours, and to about 0.03 electron. In our tests an imbalance of under 0.2 electron followed the gradient poorly.", "The remaining notes are on the crystal's structure and ground state.", "The crystal's relaxation began in space group P2_1/c with 20 atoms in the primitive cell, and ended within 0.03 Å of the higher symmetry of space group C2/m.", "In its magnetic order, a distortion shifts atoms by up to 0.01 Å, which is averaged out in the structure that is given."]}, "run_times": {"this_property": ["r²SCAN+U single point with electric field gradients (40 atoms, 96 k-points, spin-polarised): 66 s on 16 vCPUs (AMD EPYC).", "r²SCAN+U single point (40 atoms, 96 k-points, spin-polarised): 99 s on 16 vCPUs (AMD EPYC).", "Together these used 44 vCPU-minutes."]}}